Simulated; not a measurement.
{"formula": "Ti2PtZn", "space_group": "I4/mmm", "property": "Bader charges", "method": {"name": "r²SCAN, with Bader's analysis of the density", "program": "our DFT code", "known_error": "In our tests on over 100 crystals, our DFT code's and VASP's mean charges of an element differed by 0.01 e in the median, and by about 0.3 e at most, in perchlorates, where our DFT code's match a calculation with all the electrons."}, "notes": ["A Bader charge is not an oxidation state: in a salt it's usually smaller, and in an alloy it also counts how the atoms share the space.", "Our own script averages the atoms' charges, and gives any maximum of the density on a bond between two like atoms of a non-metal or metalloid to those atoms.", "Electrons between the atoms, as in an electride, count as an atom's unless the density has a maximum there.", "The values leave out spin–orbit coupling.", "The remaining notes are on the crystal's structure and ground state.", "r²SCAN can give a metal moments that are too large, or that the real one lacks, and can choose the wrong order."], "structure": {"cell": {"a": 3.949, "c": 7.887}, "sites": [["Ti", "4d", 0, 0.5, 0.25], ["Pt", "2a", 0, 0, 0], ["Zn", "2b", 0, 0, 0.5]], "relaxed_in": "r²SCAN", "starting_structure": "a calculated one from the Open Quantum Materials Database"}, "values": {"mean_charges_e": {"Ti": 1.23, "Pt": -2.0, "Zn": -0.46}, "mean_basin_volumes_Å3": {"Ti": 10.8, "Pt": 24.4, "Zn": 15.4}}, "ground_state": {"method": "r²SCAN", "program": "our DFT code", "energy_above_hull_meV_per_atom": 64, "magnetic_order": "antiferromagnetic"}, "repeats": [{"of": "Bader's analysis", "report": ["The program critic2 divided VASP's r²SCAN density of our DFT code's structure among the atoms by Bader's method.", "Bader charges, in e, as each element's mean: Ti +1.20, Pt −1.95 and Zn −0.44."]}], "run_times": {"this_property": ["Our DFT code, r²SCAN single point with Bader charges (8 atoms, 1,728 k-points, spin-polarised): 33 s on 16 vCPUs (Intel Xeon)."]}}